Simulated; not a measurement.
{"formula": "Cs3Ho3US8", "space_group": "R-3m", "property": "refractive index and optical absorption", "method": {"name": "r²SCAN+rVV10 by independent particles, moved to HSE06's gap, without excitons, local fields, phonons or spin–orbit coupling", "program": "our DFT code", "known_error": "We have no test on magnets or with 4f electrons held in the core, and in our tests on 54 other crystals with direct gaps over 1.2 eV, it missed the refractive index measured below the gap by 3% on average."}, "notes": ["Spin–orbit coupling, which is left out, splits a partly filled f shell, and may change the gap and this spectrum markedly.", "The onsets share the error of HSE06's gap. We have no test on such magnets, and in our tests on four magnetic dioxides of actinides HSE06 missed the measured gap by 0.3 eV on average.", "The remaining notes are on the crystal's structure and ground state.", "Ho is calculated as trivalent, with its 4f electrons held in the core, so their moment and levels are left out. Its PAW file is pslibrary's, regenerated with an added f projector that was set by agreement with VASP.", "A partly filled 5f shell has several states in r²SCAN, and a calculation can end in one that is up to 0.1 eV per atom above the lowest, with another gap and another ranking of the magnetic orders.", "The ground state's moments on uranium are the spins alone, without the orbital moments that spin–orbit coupling brings. The real moments on uranium, and their order, may be quite different, or they may vanish.", "r²SCAN puts the filled 5f levels of uranium too high and the empty ones too low, so the real gap may be much wider than r²SCAN's.", "r²SCAN+rVV10 can choose the wrong magnetic order, or give one to a crystal that really has none."], "caution": "Some of these results are doubtful; see the notes after them.", "values": {"refractive_index_at_long_wavelengths": 2.06, "electronic_permittivity": 4.26, "refractive_index_at_589_nm": 2.14, "refractive_index_at_589_nm_by_polarisation": {"across c": 2.18, "along c": 2.05}, "birefringence_at_long_wavelengths": 0.103, "birefringence_at_589_nm": 0.135, "abbe_number": null, "onset_of_direct_absorption_at_1_per_μm_eV": 2.63, "onset_above_band_gap_eV": 0.01, "onset_of_direct_absorption_at_10_per_μm_eV": 4.65, "direct_absorption_at_589_nm_per_μm": 0, "efficiency_of_an_ideal_solar_cell_0.5_μm_thick_by_direct_absorption_percent": 5.5}, "structure": {"cell": {"a": 8.003, "c": 24.397}, "sites": [["Cs", "9d", 0.5, 0, 0.5], ["Ho", "9e", 0.5, 0, 0], ["U", "3a", 0, 0, 0], ["S", "6c", 0, 0, 0.2736], ["S", "18h", 0.1658, 0.8342, 0.06]], "relaxed_in": "r²SCAN+rVV10", "starting_structure": "a calculated one from the Alexandria database"}, "ground_state": {"method": "r²SCAN+rVV10", "program": "our DFT code", "energy_above_hull_meV_per_atom": 0, "magnetic_order_without_4f_moments": "antiferromagnetic"}, "notes_on_the_results": {"notes": ["Every transition is moved up by 1.73 eV, which makes the least direct gap 2.62 eV, as in HSE06. That is also its band gap.", "The transition across r²SCAN+rVV10's least direct gap is forbidden or nearly so: its Kane energy 2|p|²/m is under 0.01 eV. The first transition at that point whose mean Kane energy is 1 eV or more lies 2.68 eV higher.", "Some polarisation reaches 1 per μm at 2.62 eV, but from 2.84 to 3.17 eV none does, and only at 3.29 eV do they all. By axis, it is first reached at 2.62 eV across c and 3.18 eV along c. In between, the strongest absorption falls back to 0.02 per μm, at 3.00 eV.", "Up to 10 eV, the mean ε₂, smoothed by 0.1 eV, has peaks of 0.61 at 3.6 eV, 4.9 at 6.1 eV and 7.0 at 9.2 eV.", "The mean index rises by 0.0792 from 656 to 486 nm, for an Abbe number of 14.4, which doesn't count, since the crystal absorbs at or near those wavelengths.", "Sunlight (AM1.5G) offers 4.8 mA/cm² above the band gap of 2.62 eV, of which a film 500 nm thick on a mirror, with no reflection at its front, absorbs 2.6. With only the radiative loss of a perfect absorber with that gap, a film's efficiency would be 5.5%. That is as uncertain as the absorption near the edge.", "The shift exceeds the gap that it corrects, so the strength of the absorption near the edge is uncertain. Where that absorption is strong, the index is uncertain too, even at long wavelengths. In a magnet one shift for all transitions is crude, and those within an ion's own shell, which colour many such crystals, are missing. With uranium, spin–orbit coupling could lower the edge by anything from almost nothing to about 1.2 eV, and no value from this spectrum is corrected for that. If p, d or f levels of uranium form a band edge, spin–orbit coupling mixes them, which can brighten a weak or forbidden transition, though not one that parity forbids, and can shrink the spread between polarisations. The 4f electrons of Ho are held in the core, so every transition from or to them is missing, and the real crystal can absorb light below these onsets. r²SCAN+rVV10 misplaces the f levels of uranium, so the transitions from or to them are unreliable.", "The order of its spins splits polarisations that the given structure makes alike, so the spread of the onsets is unsure, and the birefringence may owe something to that order.", "A weaker band lies below the main absorption, and the onset at 1 per μm may be either's.", "The remaining notes are on the crystal's structure and ground state.", "A further run in VASP shows that spin–orbit coupling may open, close or invert a gap in the ground state."]}, "run_times": {"this_property": ["Our DFT code, HSE06 single point with band energies, with its SCF unconverged, 2 runs (30 atoms, 8 k-points, bands at 5 k-points, spin-polarised): 2.9 to 3.8 min each on 32 vCPUs (Intel Xeon).", "Our DFT code, PBEsol+U single point, 2 runs (30 atoms, 4 k-points, spin-polarised): 40 s to 21 min each on 4 vCPUs (Intel Xeon).", "Our DFT code, PBEsol+U search for the lowest filling of the orbitals (30 atoms, 4 k-points, spin-polarised, light settings): 15 min on 4 vCPUs (Intel Xeon).", "Our DFT code, HSE06 single point with band energies (30 atoms, 8 k-points, bands at 5 k-points, spin-polarised): 29 min on 32 vCPUs (Intel Xeon).", "Our DFT code, r²SCAN+rVV10 single point with independent-particle optics, 2 runs (30 atoms, 48 k-points, spin-polarised): 3.2 min (1 k-point for the optics, 101 empty bands) and 74 min (211 empty bands, k·p interpolation between the k-points) on 16 vCPUs (Intel Xeon).", "Together these used 42 vCPU-hours."]}}